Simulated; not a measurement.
{"formula": "Na2MoO4", "space_group": "Fd-3m", "property": "the cohesive energy", "method": {"name": "diffusion Monte Carlo on cohesion, starting from the crystal as relaxed in r²SCAN", "program": "QMCPACK 4.4.0; Quantum ESPRESSO 7.5", "as_run": ["QMCPACK calculated the energy by diffusion Monte Carlo, with the nodes of LDA's orbitals, for the structure that r²SCAN relaxed, and moved no atom."], "by_quantity": ["cohesive energy: diffusion Monte Carlo"], "in_general": "Fixed-node diffusion Monte Carlo on LDA's orbitals with ccECP pseudopotentials, extrapolated from two supercells and two time steps, without vibrations or spin–orbit coupling. In our tests this set-up missed twelve simple crystals' measurements without zero-point energy (Goldzak et al., 2022) by 0.05 eV per atom on average and 0.12 at most. r²SCAN's average was 0.06. This set-up missed some compounds of Ti or later groups' metals by up to 0.8. Quantum ESPRESSO gives the crystal's orbitals and size corrections, and QMCPACK its energy. The free atoms are QMCPACK's on PySCF's orbitals, or PySCF's alone for H, Li, Be, Na and Mg. Our own scripts extrapolate the energies.", "caveats": ["In our tests, compounds of Nb, Mo, Rh, Pd, W and Pt were bound too weakly, by up to 1.5 eV for each such atom, so the cohesive energy of Na₂MoO₄ may be up to 0.21 eV per atom too low, beyond its error.", "The error is that of the walks' statistics and of the extrapolation from two supercells to an endless crystal, with an allowance for the fixed nodes and the pseudopotentials. That allowance, 0.06 eV per atom, mostly cancels between two forms of one formula. But a run scatters by about 0.02, or about its statistical error where that is larger, and such scatter doesn't cancel."]}, "notes": ["QMCPACK calculated the energy by diffusion Monte Carlo, with the nodes of LDA's orbitals, for the structure that r²SCAN relaxed, and moved no atom.", "The error is that of the walks' statistics and of the extrapolation from two supercells to an endless crystal, with an allowance for the fixed nodes and the pseudopotentials. That allowance, 0.06 eV per atom, mostly cancels between two forms of one formula. But a run scatters by about 0.02, or about its statistical error where that is larger, and such scatter doesn't cancel. The statistical error is a chosen aim, which longer walks would lower."], "caution": "Some of these results are doubtful; see the notes after them.", "structure": {"origin_choice": 2, "cell": {"a": 9.067}, "sites": [["Na", "16c", 0, 0, 0], ["Mo", "8b", 0.375, 0.375, 0.375], ["O", "32e", 0.2621, 0.2621, 0.2621]], "relaxed_in": "r²SCAN", "starting_structure": "a measured one from the Crystallography Open Database"}, "values": {"cohesive_energy_by_diffusion_Monte_Carlo_in_eV_per_atom": 4.79, "correction_by_diffusion_Monte_Carlo_to_the_cohesive_energy_in_eV_per_atom": null}, "notes_on_the_results": {"notes": ["Cohesive energy by diffusion Monte Carlo: 4.79 ± 0.08 eV per atom, from free atoms with the same pseudopotentials, without zero-point motion.", "r²SCAN itself gives 4.97 eV per atom. The difference, −0.18, doesn't count as a correction, since this set-up may have a larger error for such a compound.", "The walks were in supercells of 14 and 42 atoms at a time step of 0.025 Ha⁻¹, and in the smaller at 0.05 too. Their cohesive energies were first corrected in LDA, by +0.000 and +0.005 eV per atom for their k-points, and by −0.435 and −0.145 for their size, after Kwee, Zhang and Krakauer (2008). The extrapolation to an endless crystal then changes the larger's by +0.025, and that to no time step by −0.089. The walks' statistics alone give an error of 0.030. In our tests, compounds of Nb, Mo, Rh, Pd, W and Pt were bound too weakly, by up to 1.5 eV for each such atom, so the cohesive energy of Na₂MoO₄ may be up to 0.21 eV per atom too low, beyond its error."], "on_the_method": {"uncertainty_of_the_calculation": {"cohesive energy": "0.08 eV per atom"}}}, "run_times": {"this_calculation": ["Quantum ESPRESSO, LDA ground states without and with the KZK finite-size correction (14 atoms, 4×4×4 k-mesh, 420 Ry cutoff): 5.6 min on 16 vCPUs (AMD EPYC)."]}}